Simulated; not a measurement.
{"formula": "CaMg2Ir", "space_group": "Pnma", "property": "relaxed structure and formation energy", "method": {"name": "r²SCAN", "program": "our DFT code", "known_error": "On alloys and other crystals with few anions or none in our tests, it missed measured formation enthalpies by 0.05 eV per atom and volumes by 1.5% on average. Its competing phases and elements may have used any of our builds. Put on one zero, their energies agreed within 0.13 meV per atom in nine of ten, but about one magnetic run in fifty ended in another state."}, "notes": ["A learned potential took the relaxation's first steps, and DFT finished it. No distortion of lower symmetry was looked for, except any that an order of spins or orbitals brings, so the crystal may be unstable against one.", "The values with spin–orbit coupling rest on a further run, with no atom moved. All the others leave it out. In our tests on six compounds, our DFT code and VASP differed by 0.01 eV per atom on average in the coupling's effect on the formation energy.", "The hull is built from a list of measured and predicted phases of these elements, in the same method. Most of those were relaxed by a learned potential and then loosely by DFT, which in a few left the potential's cell as it was.", "In our tests the cohesive energies of 22 transition metals missed by 0.4 eV per atom on average, and a compound carries its elements' errors in proportion.", "The states at the Fermi level are averaged over about 0.1 eV.", "The formation energy is relative to fcc Ca, hcp Mg and fcc Ir."], "caution": "Some of these results are doubtful; see the notes after them.", "values": {"formation_energy_eV_per_atom": -0.393, "energy_above_hull_meV_per_atom": 0, "cohesive_energy_eV_per_atom": 3.55, "band_gap_eV": 0.0, "states_at_fermi_level_per_eV_per_atom": 0.41, "unenhanced_sommerfeld_coefficient_mJ_per_K2_per_mol_of_atoms": 0.96, "density_g_per_cm3": 5.41, "volume_Å3_per_atom": 21.54, "magnetic_order": "none", "formation_energy_with_spin_orbit_eV_per_atom": -0.374, "band_gap_with_spin_orbit_eV": 0.0, "states_at_fermi_level_with_spin_orbit_per_eV_per_atom": 0.41, "dimensions_of_bonding": 3, "is_polar": false, "nearest_neighbours_Å": {"Mg–Ir": 2.72, "Ca–Ir": 2.92}, "neighbours": {"Ca": "3 Ir (1 at 2.92, 1 at 3.00 and 1 at 3.16 Å) and 10 Mg (4 at 3.31, 4 at 3.38 and 2 at 3.45 Å)", "Mg": "3 Ir (2 at 2.72 and 1 at 2.74 Å), 4 Mg (2 at 2.99 and 2 at 3.24 Å) and 5 Ca (2 at 3.31, 2 at 3.38 and 1 at 3.45 Å) [distorted anticuboctahedron]", "Ir": "6 Mg (4 at 2.72 and 2 at 2.74 Å) and 3 Ca (1 at 2.92, 1 at 3.00 and 1 at 3.16 Å)"}, "lowest_mixture_of_other_formulas": [{"formula": "Mg3Ir", "space_group": "P6_3cm", "share_of_atoms": 0.667, "formation_energy_eV_per_atom": -0.35, "structure_is_from": "the Materials Project"}, {"formula": "Ca3Ir", "space_group": "Pnma", "share_of_atoms": 0.333, "formation_energy_eV_per_atom": -0.327, "structure_is_from": "Alexandria"}], "energy_above_that_mixture_meV_per_atom": -50}, "structure": {"cell": {"a": 7.859, "b": 7.803, "c": 5.619}, "sites": [["Ca", "4c", 0.0329, 0.25, 0.0979], ["Mg", "8d", 0.1647, 0.0587, 0.606], ["Ir", "4c", 0.373, 0.25, 0.8867]], "relaxed_in": "r²SCAN", "before_relaxation": {"source": "a guess, made by putting other elements into another crystal's structure, and relaxing or resizing it with learned potentials", "space_group": "Pnma", "cell": {"a": 7.828, "b": 7.847, "c": 5.577}, "sites": [["Ca", "4c", 0.033, 0.25, 0.0987], ["Mg", "8d", 0.1649, 0.0585, 0.6066], ["Ir", "4c", 0.373, 0.25, 0.8866]]}}, "notes_on_the_results": {"notes": ["Learned potentials relaxed some other structures of this formula and put them higher, and DFT didn't calculate them, so one may still be lower.", "The relaxed crystal is itself among the listed phases, one built by analogy with a form of CaIrGa₂.", "No lower state came from starting with parallel or opposed spins."]}, "run_times": {"relaxation_and_ground_state": ["The learned potential PET-MAD, first guess at the structure, which DFT may not use (16 atoms): 14 s on 4 vCPUs (Intel Xeon).", "Our DFT code, r²SCAN single point, 3 runs (16 atoms): from 16 s (128 k-points, light settings) to 26 s (24 k-points, spin-polarised) on 4 vCPUs (AMD EPYC), summing to 64 s.", "Our DFT code, r²SCAN single point, 8 runs: from 10 s to 17 s (both of those: 16 atoms, 120 k-points, spin-polarised, light settings) on 16 vCPUs (AMD EPYC), summing to 1.9 min.", "Our DFT code, r²SCAN relaxation (16 atoms, 120 k-points, 5 steps): 14 s on 16 vCPUs (AMD EPYC).", "Our DFT code, r²SCAN single point with band energies (16 atoms, 128 k-points, bands at 142 k-points): 18 s on 16 vCPUs (AMD EPYC).", "Our DFT code, r²SCAN single point with density of states (16 atoms, 54 k-points, 432-point k-mesh for the density of states): 15 s on 16 vCPUs (AMD EPYC).", "Our DFT code, r²SCAN+SOC single point with density of states (16 atoms, 54 k-points, 432-point k-mesh for the density of states): 40 s on 16 vCPUs (AMD EPYC).", "Together these used 59 vCPU-minutes."]}}